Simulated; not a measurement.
{"formula": "Bi3In5S12", "space_group": "C2/m", "property": "effective masses", "method": {"name": "r²SCAN without spin–orbit coupling or phonons, as the bare bands' conductivity masses, averaged over each edge's carriers at 300 K", "program": "The DFT code and BoltzTraP2 26.3.1", "known_error": "Without spin–orbit coupling, masses in compounds of Tl, Pb, Bi, Po or At can be far off, and in our tests on two lead chalcogenides were about four times the measured ones or more."}, "notes": ["A carrier's mass is the harmonic mean over directions.", "The distance to the next band is the least at one k-point, among the states within 0.1 eV of the edge.", "Spin–orbit coupling on its heavy atoms can change the masses markedly.", "Coordinates of k are in the reciprocal axes of the conventional cell.", "The remaining notes are on the crystal's structure and ground state.", "With spin–orbit coupling a gap in r²SCAN is usually too narrow, so it needn't be nearer the real one than the gap without."], "caution": "The crystal's structure or ground state is in some doubt; see the notes after the results.", "values": {"electron_mass_mₑ": 0.93, "electron_masses_by_direction_mₑ": {"along b": 0.41, "at 7° from c": 1.6, "at 7° from the normal to the bc plane": 5.2}, "electron_density_of_states_mass_mₑ": 1.3, "effective_density_of_conduction_states_at_300_K_per_cm3": 3.7e+19, "conduction_bottom_at": "zone-boundary point k = (0, 0, 0.5)", "distance_to_the_next_conduction_band_eV": 0.1, "hole_mass_mₑ": 2.8, "hole_masses_by_direction_mₑ": {"along b": 1.7, "at 2° from the normal to the ab plane": 2.5, "at 2° from a": 12}, "hole_density_of_states_mass_mₑ": 3.0, "effective_density_of_valence_states_at_300_K_per_cm3": 1.3e+20, "valence_top_at": "near k = (0.94, 0.1, 0.08)", "distance_to_the_next_valence_band_eV": 0.02}, "structure": {"cell": {"a": 33.42, "b": 3.893, "c": 14.465, "beta": 90.37}, "sites": [["Bi", "4i", 0.1344, 0, 0.4855], ["Bi", "4i", 0.3228, 0, 0.7698], ["Bi", "4i", 0.447, 0, 0.2903], ["In", "2a", 0, 0, 0], ["In", "2c", 0, 0, 0.5], ["In", "4i", 0.0699, 0, 0.22], ["In", "4i", 0.2179, 0, 0.9161], ["In", "4i", 0.3264, 0, 0.2799], ["In", "4i", 0.4022, 0, 0.0058], ["S", "4i", 0.0057, 0, 0.3186], ["S", "4i", 0.0621, 0, 0.9013], ["S", "4i", 0.1144, 0, 0.6816], ["S", "4i", 0.1251, 0, 0.1028], ["S", "4i", 0.1931, 0, 0.3483], ["S", "4i", 0.2217, 0, 0.7372], ["S", "4i", 0.2277, 0, 0.0902], ["S", "4i", 0.3185, 0, 0.459], ["S", "4i", 0.3376, 0, 0.1016], ["S", "4i", 0.397, 0, 0.6897], ["S", "4i", 0.4473, 0, 0.473], ["S", "4i", 0.4661, 0, 0.8947]], "relaxed_in": "r²SCAN", "starting_structure": "a calculated one from the Materials Project"}, "ground_state": {"method": "r²SCAN", "program": "dft", "energy_above_hull_meV_per_atom": 10, "magnetic_order": "none"}, "notes_on_the_results": {"notes": ["The remaining notes are on the crystal's structure and ground state.", "The crystal's relaxation began in space group P1 with 40 atoms in the primitive cell, and ended within 0.03 Å of the higher symmetry of space group C2/m.", "The ground state's band edges weren't searched for again with spin–orbit coupling, so its gap with that may be too wide.", "Spin–orbit coupling narrows the gap in r²SCAN little, if at all. In our tests on such compounds of Pb, Bi or Po, that gap was typically 20 to 30% narrower than HSE06's, which may itself be too wide."]}, "run_times": {"this_property": ["r²SCAN single point with band energies, 7 runs (40 atoms, 10 k-points): from 16 s (bands at 2 k-points) to 5.6 min (bands at 320 k-points) on 16 vCPUs (AMD EPYC), summing to 24 min.", "BoltzTraP2, band interpolation and Boltzmann transport (40 atoms, 13 bands, 786 irreducible k-points): 22 s on 4 vCPUs (AMD EPYC).", "Together these used 6.3 vCPU-hours."]}}